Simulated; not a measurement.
{"formula": "HfTi2NiPd3As4", "space_group": "Pm", "property": "relaxed structure and formation energy", "method": {"name": "r²SCAN", "program": "dft", "known_error": "On compounds other than oxides and halides in our tests, it missed measured formation enthalpies by 0.06 eV per atom and volumes by 1.6% on average. Its competing phases and elements may have used any of our builds. Put on one zero, their energies agreed within 0.13 meV per atom in nine of ten, but about one magnetic run in fifty ended in another state."}, "notes": ["A learned potential took the relaxation's first steps, and DFT finished it. No distortion of lower symmetry was looked for, except any that an order of spins or orbitals brings, so the crystal may be unstable against one.", "The values with spin–orbit coupling rest on a further run, with no atom moved. All the others leave it out.", "The hull is built from a list of measured and predicted phases of these elements, in the same method. Most of those were relaxed by a learned potential and then loosely by DFT, which in a few left the potential's cell as it was.", "In our tests the cohesive energies of 22 transition metals missed by 0.4 eV per atom on average, and a compound carries its elements' errors in proportion.", "A label such as Ti1 counts that element's sites, in the structure's order.", "The formation energy is relative to hcp Hf, ω-Ti (lower in r²SCAN than its usual form), ferromagnetic fcc Ni, fcc Pd (ferromagnetic in r²SCAN, unlike the real metal; the moments lower that metal by about 10 meV per Pd atom) and black As (not its usual form).", "Our list of phases has no other structure of this formula, so none was compared."], "caution": "Some of these results are doubtful; see the notes after them.", "structure": {"cell": {"a": 6.408, "b": 3.819, "c": 7.434, "beta": 90.05}, "sites": [["Hf", "1a", 0, 0, 0], ["Ti", "1b", 0.0786, 0.5, 0.6195], ["Ti", "1b", 0.5673, 0.5, 0.4885], ["Ni", "1b", 0.1683, 0.5, 0.2531], ["Pd", "1a", 0.3796, 0, 0.7382], ["Pd", "1a", 0.9145, 0, 0.3695], ["Pd", "1b", 0.6758, 0.5, 0.8728], ["As", "1a", 0.3096, 0, 0.4027], ["As", "1a", 0.7918, 0, 0.678], ["As", "1b", 0.2828, 0.5, 0.9449], ["As", "1b", 0.7606, 0.5, 0.1943]], "relaxed_in": "r²SCAN", "before_relaxation": {"source": "a calculated one from the Open Quantum Materials Database", "space_group": "Pm", "cell": {"a": 6.4, "b": 3.848, "c": 7.503, "beta": 90.06}, "sites": [["Hf", "1a", 0, 0, 0], ["Ti", "1b", 0.0774, 0.5, 0.6223], ["Ti", "1b", 0.5652, 0.5, 0.4911], ["Ni", "1b", 0.1676, 0.5, 0.2538], ["Pd", "1a", 0.3798, 0, 0.742], ["Pd", "1a", 0.908, 0, 0.3673], ["Pd", "1b", 0.6799, 0.5, 0.8728], ["As", "1a", 0.3063, 0, 0.4065], ["As", "1a", 0.7911, 0, 0.677], ["As", "1b", 0.2856, 0.5, 0.9473], ["As", "1b", 0.7528, 0.5, 0.1949]]}}, "values": {"formation_energy_eV_per_atom": -0.765, "energy_above_hull_meV_per_atom": 32, "cohesive_energy_eV_per_atom": 4.78, "band_gap_eV": 0.0, "states_at_fermi_level_per_eV_per_atom": 0.15, "unenhanced_sommerfeld_coefficient_mJ_per_K2_per_mol_of_atoms": 0.35, "density_g_per_cm3": 8.69, "volume_Å3_per_atom": 16.54, "magnetic_order": "none", "formation_energy_with_spin_orbit_eV_per_atom": -0.763, "band_gap_with_spin_orbit_eV": 0.0, "states_at_fermi_level_with_spin_orbit_per_eV_per_atom": 0.15, "dimensions_of_bonding": 3, "is_polar": true, "nearest_neighbours_Å": {"Ni–As": 2.39, "Pd–As": 2.43, "Ti–As": 2.51, "Hf–As": 2.66}, "neighbours": {"Hf": "5 As (2 at 2.66, 1 at 2.74 and 2 at 2.84 Å), 4 Pd (1 at 2.80, 2 at 2.98 and 1 at 3.12 Å), 2 Ni at 2.89 Å and 2 Ti at 3.45 Å [1 more As at 3.59 Å]", "Ti1": "5 As (2 at 2.69, 1 at 2.75 and 2 at 2.91 Å), 1 Ni at 2.78 Å, 5 Pd (2 at 2.85, 2 at 2.86 and 1 at 3.20 Å), 2 Ti at 3.28 and 3.42 Å and 2 Hf at 3.45 Å", "Ti2": "5 As (1 at 2.51, 2 at 2.60 and 2 at 2.77 Å), 5 Pd (2 at 2.92, 1 at 2.94 and 2 at 3.06 Å), 1 Ni at 3.10 Å and 2 Ti at 3.28 and 3.42 Å", "Ni": "4 As (2 at 2.39, 1 at 2.41 and 1 at 2.65 Å), 2 Pd at 2.65 Å, 2 Ti at 2.78 and 3.10 Å and 2 Hf at 2.89 Å [NiAs₄ tetrahedron, uneven bonds, angles 98 to 117°]", "Pd1": "4 As (3 at 2.53 and 1 at 2.68 Å), 4 Ti (2 at 2.85 and 2 at 2.92 Å), 2 Pd at 2.87 Å and 1 Hf at 3.12 Å", "Pd2": "4 As (1 at 2.43, 2 at 2.51 and 1 at 2.54 Å), 2 Ni at 2.65 Å, 1 Hf at 2.80 Å and 4 Ti (2 at 2.86 and 2 at 3.06 Å) [PdAs₄ tetrahedron, angles 99 to 116°]", "Pd3": "4 As (1 at 2.45, 2 at 2.51 and 1 at 2.58 Å), 2 Pd at 2.87 Å, 2 Ti at 2.94 and 3.20 Å and 2 Hf at 2.98 Å [PdAs₄ tetrahedron, angles 91 to 120°]", "As1": "2 Ni at 2.39 Å, 2 Pd at 2.53 and 2.54 Å and 4 Ti (2 at 2.60 and 2 at 2.91 Å)", "As2": "4 Pd (1 at 2.43, 2 at 2.51 and 1 at 2.68 Å), 4 Ti (2 at 2.69 and 2 at 2.77 Å) and 1 Hf at 2.74 Å", "As3": "1 Ni at 2.41 Å, 3 Pd (2 at 2.53 and 1 at 2.58 Å), 2 Hf at 2.66 Å and 1 Ti at 2.75 Å", "As4": "3 Pd (1 at 2.45 and 2 at 2.51 Å), 1 Ti at 2.51 Å, 1 Ni at 2.65 Å and 2 Hf at 2.84 Å"}, "shortest_distances_of_other_pairs_Å": {"Hf–Hf": 3.82, "Ni–Ni": 3.82}, "lowest_mixture_of_other_formulas": [{"formula": "Ti3Ni4As4", "space_group": "Pm", "share_of_atoms": 0.25, "formation_energy_eV_per_atom": -0.76, "structure_is_from": "OQMD"}, {"formula": "HfPd5As", "space_group": "P4/mmm", "share_of_atoms": 0.242, "formation_energy_eV_per_atom": -0.684, "structure_is_from": "Alexandria"}, {"formula": "TiAs", "space_group": "P6_3/mmc", "share_of_atoms": 0.227, "formation_energy_eV_per_atom": -1.06, "structure_is_from": "the Materials Project"}, {"formula": "Hf3Pd4As4", "space_group": "Pm", "share_of_atoms": 0.206, "formation_energy_eV_per_atom": -0.847, "structure_is_from": "OQMD"}, {"formula": "PdAs2", "space_group": "Pa-3", "share_of_atoms": 0.074, "formation_energy_eV_per_atom": -0.345, "structure_is_from": "the Materials Project"}], "energy_above_that_mixture_meV_per_atom": 32}, "notes_on_the_results": {"notes": ["The states at the Fermi level are averaged over about 0.1 eV. Its bands overlap so little that this average may be what gives it most of them, so they and the Sommerfeld coefficient are only rough.", "Through its 5 As, Hf shares edges with 2 Hf, 2 Ti, 2 Ni and 4 Pd, and corners with 4 Ti and 8 Pd. Through its 5 As, Ti1 shares edges with 2 Hf, 4 Ti, 1 Ni and 5 Pd, and corners with 4 Ti (Ti–As–Ti 132 to 140°), 3 Ni and 5 Pd. Through its 5 As, Ti2 shares edges with 4 Ti, 1 Ni and 5 Pd, and corners with 4 Hf, 4 Ti (Ti–As–Ti 132 to 140°), 3 Ni and 5 Pd. Through its 4 As, Ni shares edges with 2 Hf, 2 Ti and 2 Pd, and corners with 6 Ti, 2 Ni (Ni–As–Ni 106°) and 6 Pd. Through its 4 As, Pd1 shares edges with 1 Hf, 4 Ti and 2 Pd, and corners with 3 Hf, 2 Ti, 4 Ni and 4 Pd (Pd–As–Pd 98 to 119°). Through its 4 As, Pd2 shares edges with 1 Hf, 4 Ti and 2 Ni, and corners with 3 Hf, 2 Ti and 8 Pd (Pd–As–Pd 99 to 130°). Through its 4 As, Pd3 shares edges with 2 Hf, 2 Ti and 2 Pd, and corners with 2 Hf, 6 Ti, 2 Ni and 6 Pd (Pd–As–Pd 99 to 130°).", "No lower state came from starting with parallel or opposed spins.", "It has no gap, as the valence and conduction bands overlap, by at least 0.15 eV.", "With spin–orbit coupling it has no gap, as the valence and conduction bands overlap by at least 0.14 eV. Without it there is none, as they overlap by at least 0.15 eV. The two overlaps come from different k-points, so a change in them needn't all be the coupling's.", "Its bands, in r²SCAN, touch or overlap only slightly, and that functional can close a real gap."]}, "run_times": {"relaxation_and_ground_state": ["The learned potential PET-OMat, first guess at the structure, which DFT may not use (11 atoms): 10 s on 4 vCPUs (AMD EPYC).", "r²SCAN single point, 4 runs (11 atoms): from 26 s (180 k-points, light settings) to 32 s (192 k-points, light settings) on 4 vCPUs (AMD EPYC), summing to 2.0 min.", "r²SCAN single point, 9 runs: from 15 s (11 atoms, 192 k-points, spin-polarised, light settings) to 41 s (22 atoms, 96 k-points, spin-polarised, light settings) on 16 vCPUs (AMD EPYC), summing to 4.0 min.", "r²SCAN relaxation (11 atoms, 210 k-points, 6 steps): 25 s on 16 vCPUs (AMD EPYC).", "r²SCAN single point with band energies, 3 runs (11 atoms, 240 k-points): from 16 s (bands at 64 k-points) to 59 s (bands at 1,109 k-points) on 16 vCPUs (AMD EPYC), summing to 1.9 min.", "r²SCAN single point with band energies (11 atoms, 240 k-points, bands at 10 k-points): 50 s on 4 vCPUs (AMD EPYC).", "r²SCAN single point with density of states (11 atoms, 96 k-points, 768-point k-mesh for the density of states): 18 s on 16 vCPUs (AMD EPYC).", "r²SCAN+SOC single point with density of states (11 atoms, 96 k-points, 768-point k-mesh for the density of states): 69 s on 16 vCPUs (AMD EPYC).", "r²SCAN+SOC single point with band energies (11 atoms, 96 k-points, bands at 16 k-points): 33 s on 16 vCPUs (AMD EPYC).", "Together these used 2.4 vCPU-hours."]}}